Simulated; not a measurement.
{"formula": "RbPb3Cl7", "space_group": "C2/m", "property": "electric field gradients and quadrupole couplings", "method": {"name": "r²SCAN+rVV10", "program": "dft", "known_error": "In our tests on 74 crystals, 83 quadrupole couplings of various elements lay typically 10% from the measured ones, and within 25% four times in five, though small ones can be far off."}, "notes": ["The gradients are for atoms at rest. Vzz is the tensor's principal value of largest size. A coupling is the size of eQVzz/h, for the isotope's tabulated quadrupole moment Q (Stone, IAEA, INDC(NDS)-0833, 2021). A site's number counts its element's sites in the structure's order.", "Spin–orbit coupling is left out, which can move the gradients at and beside Pb. In our tests it moved some heavy elements' by next to nothing, and Bi's in Bi₂Se₃ by over half.", "We haven't compared a gradient at Pb1 and Pb2 with measurement, so the known error doesn't cover it.", "The remaining notes are on the crystal's structure and ground state.", "Without spin–orbit coupling, the gap in r²SCAN+rVV10 of a halide of Tl or Pb is typically about 10% too narrow.", "With spin–orbit coupling a gap in r²SCAN+rVV10 is usually too narrow, so it needn't be nearer the real one than the gap without."], "structure": {"cell": {"a": 9.034, "b": 10.609, "c": 7.088, "beta": 107.45}, "sites": [["Rb", "2a", 0, 0, 0], ["Pb", "2b", 0, 0.5, 0], ["Pb", "4h", 0, 0.2698, 0.5], ["Cl", "2c", 0, 0, 0.5], ["Cl", "4i", 0.3454, 0, 0.2953], ["Cl", "8j", 0.1785, 0.2921, 0.2194]], "relaxed_in": "r²SCAN+rVV10", "starting_structure": "a calculated one from the Alexandria database"}, "values": {"sites": {"Rb": {"Vzz_1e21_V_per_m2": -5.39, "asymmetry": 0.28, "isotope": "87Rb", "quadrupole_coupling_size_MHz": 17.4, "highest_NQR_line_MHz": 8.82}, "Pb1": {"Vzz_1e21_V_per_m2": 9.01, "asymmetry": 0.76}, "Pb2": {"Vzz_1e21_V_per_m2": 10.2, "asymmetry": 0.63}, "Cl1": {"Vzz_1e21_V_per_m2": 9.73, "asymmetry": 0.69, "Vzz_axis": "along b (towards a neighbouring Pb)", "isotope": "35Cl", "quadrupole_coupling_size_MHz": 19.2, "highest_NQR_line_MHz": 10.3}, "Cl2": {"Vzz_1e21_V_per_m2": -3.26, "asymmetry": 0.04, "Vzz_axis": "at 78° to its shortest bond (to Pb)", "isotope": "35Cl", "quadrupole_coupling_size_MHz": 6.44, "highest_NQR_line_MHz": 3.22}, "Cl3": {"Vzz_1e21_V_per_m2": -5.62, "asymmetry": 0.36, "Vzz_axis": "at 76° to its shortest bond (to Pb)", "isotope": "35Cl", "quadrupole_coupling_size_MHz": 11.1, "highest_NQR_line_MHz": 5.66}}}, "ground_state": {"method": "r²SCAN+rVV10", "program": "dft", "energy_above_hull_meV_per_atom": 64, "magnetic_order": "none"}, "notes_on_the_results": {"notes": ["By Löwdin's projections, Cl1's p orbital along the axis of Vzz holds 1.70 electrons, and the two across it 1.94 each on average; Cl2's p orbital along the axis of Vzz holds 1.88 electrons, and the two across it 1.81 each on average; Cl3's p orbital along the axis of Vzz holds 1.92 electrons, and the two across it 1.79 each on average. These counts move charge from anions to cations, so they compare only between sites with like neighbours, and to about 0.03 electron. In our tests such counts followed large changes of a gradient, but not always those of about 10%."]}, "run_times": {"this_property": ["r²SCAN+rVV10 single point with electric field gradients (11 atoms, 120 k-points): 7 s on 16 vCPUs (Intel Xeon).", "r²SCAN+rVV10 single point (11 atoms, 120 k-points): 9 s on 16 vCPUs (Intel Xeon).", "Together these used 4.3 vCPU-minutes."]}}